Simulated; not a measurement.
{"formula": "Ba2CaNpO6", "space_group": "P2_1/c", "property": "relaxed structure and formation energy", "method": {"name": "r²SCAN", "program": "dft", "known_error": "On compounds of Pa to Cm in our tests, with or without rVV10, it missed over 50 measured formation enthalpies by 0.07 to 0.08 eV per atom and 147 volumes by 2.2% on average."}, "notes": ["A learned potential took the relaxation's first steps, and DFT finished it. No distortion of lower symmetry was looked for, except any that an order of spins or orbitals brings, so the crystal may be unstable against one.", "The values with spin–orbit coupling rest on a further run, with no atom moved and the spins started along c. All the others leave it out. With Pa to Cm we haven't tested the coupling's effect on the formation energy against measurement, and it can differ much between functionals and between programs.", "The hull is built from a list of measured and predicted phases of these elements, in the same method. Most of those were relaxed by a learned potential and then loosely by DFT, which in a few left the potential's cell as it was.", "In our tests the cohesive energies of Th to Cm missed by up to 1 eV per atom.", "A label such as O1 counts that element's sites, in the structure's order.", "The formation energy is relative to bcc Ba, fcc Ca, α-Np and O₂ molecules.", "Our list of phases has no other structure of this formula, so none was compared.", "A partly filled 5f shell has several states in r²SCAN, and a calculation can end in one that is up to 0.1 eV per atom above the lowest, with another gap and another ranking of the magnetic orders.", "The moments on neptunium are the spins alone, without the orbital moment, which opposes the spin and is usually as large or larger. The real moments on neptunium, and their order, may be quite different, or they may vanish.", "Neptunium has no stable isotope, so this crystal is radioactive.", "With spin–orbit coupling a gap in r²SCAN is usually too narrow, so it needn't be nearer the real one than the gap without.", "r²SCAN can choose the wrong magnetic order, or give one to a crystal that really has none."], "caution": "Some of these results are doubtful; see the notes after them.", "structure": {"cell": {"a": 6.147, "b": 6.102, "c": 10.575, "beta": 125.37}, "sites": [["Ba", "4e", 0.2545, 0.0153, 0.7499], ["Ca", "2a", 0, 0, 0], ["Np", "2d", 0.5, 0, 0.5], ["O", "4e", 0.1985, 0.0098, 0.2654], ["O", "4e", 0.2806, 0.7164, 0.0346], ["O", "4e", 0.3225, 0.2432, 0.0368]], "relaxed_in": "r²SCAN", "before_relaxation": {"source": "a calculated one from the Alexandria database", "space_group": "P2_1/c", "cell": {"a": 6.199, "b": 6.169, "c": 10.676, "beta": 125.29}, "sites": [["Ba", "4e", 0.2553, 0.0181, 0.7499], ["Ca", "2a", 0, 0, 0], ["Np", "2d", 0.5, 0, 0.5], ["O", "4e", 0.1986, 0.012, 0.2661], ["O", "4e", 0.2797, 0.7142, 0.0348], ["O", "4e", 0.3257, 0.2423, 0.0378]]}}, "values": {"formation_energy_eV_per_atom": -3.308, "energy_above_hull_meV_per_atom": 0, "cohesive_energy_eV_per_atom": 6.06, "band_gap_eV": 2.26, "gap_is_direct": true, "least_direct_gap_eV": 2.26, "density_g_per_cm3": 6.65, "volume_Å3_per_atom": 16.17, "magnetic_order": "ferromagnetic", "kind_of_order_is_decided_in_this_method": false, "net_moment_μB_per_formula_unit": 1.0, "formation_energy_with_spin_orbit_eV_per_atom": -3.339, "band_gap_with_spin_orbit_eV": 1.92, "dimensions_of_bonding": 3, "is_polar": false, "nearest_neighbours_Å": {"Np–O": 2.07, "Ca–O": 2.32, "Ba–O": 2.7}, "neighbours": {"Ba": "12 O at 2.70 to 3.48 Å [distorted BaO₁₂ cuboctahedron]", "Ca": "6 O at 2.32 Å [CaO₆ octahedron]", "Np": "6 O at 2.07 Å [NpO₆ octahedron]", "O1": "1 Np at 2.07 Å, 1 Ca at 2.32 Å and 3 Ba (1 at 2.70, 1 at 2.93 and 1 at 3.24 Å)", "O2": "1 Np at 2.07 Å, 1 Ca at 2.32 Å and 4 Ba at 2.76 to 3.44 Å", "O3": "1 Np at 2.07 Å, 1 Ca at 2.32 Å and 3 Ba (1 at 2.75, 1 at 2.92 and 1 at 3.14 Å)"}, "shortest_distances_of_other_pairs_Å": {"Ba–Ca": 3.66, "Ba–Np": 3.66}, "lowest_mixture_of_other_formulas": [{"formula": "Ba2NpO5", "space_group": "C2/c", "share_of_atoms": 0.8, "formation_energy_eV_per_atom": -3.254, "structure_is_from": "Alexandria"}, {"formula": "CaO", "space_group": "Fm-3m", "share_of_atoms": 0.2, "formation_energy_eV_per_atom": -3.219, "structure_is_from": "the Materials Project"}], "energy_above_that_mixture_meV_per_atom": -61}, "measured": ["Measured on Ba2CaNpO6 (phase not stated): formation enthalpy -3159.3 kJ/mol (298.15 K)."], "notes_on_the_results": {"notes": ["Another state ties with parallel spins, which are shown by convention.", "The lowest orders that were compared lie within 1 meV per magnetic atom of each other, so in this method the crystal would order only below about 10 K, if at all, unless other pairs of spins couple more strongly.", "Through its 12 O, Ba shares faces with 6 Ba, 4 Ca and 4 Np, and corners with 12 Ba. Through its 6 O, Ca shares faces with 8 Ba, and corners with 6 Np. Through its 6 O, Np shares faces with 8 Ba, and corners with 6 Ca.", "The relaxed crystal is itself among the listed phases, one built by analogy with a form of Ba₂CaUO₆.", "The magnetic order is undecided, since the lowest states are too close to rank with confidence.", "The band gap is direct, at the zone-boundary point k = (0.5, 0, 0). Both edges of the gap belong to the majority spin. The valence bands are as high at the zone-boundary point k = (0.5, 0.5, 0), to within 0.01 eV. r²SCAN puts the filled 5f levels of neptunium too high and the empty ones too low, so the real gap may be much wider than r²SCAN's, as it was by 1.5 to 2 eV in our tests of three dioxides. Here k is in the reciprocal axes of the conventional cell."]}, "run_times": {"relaxation_and_ground_state": ["The learned potential PET-OMat, first guess at the structure, which DFT may not use (20 atoms): 9 s on 4 vCPUs (Intel Xeon).", "r²SCAN single point, 7 runs (20 atoms): from 14 s (36 k-points, light settings) to 54 s (36 k-points, spin-polarised) on 4 vCPUs (Intel Xeon), summing to 4.0 min.", "r²SCAN single point, 17 runs (spin-polarised): from 11 s (40 atoms, 18 k-points, light settings) to 92 s (40 atoms, 16 k-points, light settings) on 16 vCPUs, summing to 13 min.", "r²SCAN relaxation (20 atoms, 36 k-points, spin-polarised, 6 steps): 83 s on 16 vCPUs (Intel Xeon).", "r²SCAN single point with band energies, 3 runs (20 atoms, spin-polarised): from 10 s (24 k-points, bands at 17 k-points) to 76 s (108 k-points, bands at 85 k-points) on 16 vCPUs, summing to 1.8 min.", "r²SCAN+SOC single point with band energies, 2 runs (20 atoms, 24 k-points): 57 s (bands at 17 k-points) and 10 min (with a search for the band edges over many further k-points) on 16 vCPUs.", "Together these used 7.4 vCPU-hours."]}}